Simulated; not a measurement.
{"material": "amorphous SiO₂/largely crystalline HfO₂ with an oxide layer of 75% Be and 25% Ge", "family": "dipole layers between amorphous silica and largely crystalline hafnia", "design": {"dopant": "Be", "codopant": "Ge", "share": 25}, "added_cations_1e14_per_cm2": {"Be": 5.44, "Ge": 1.81}, "method": "Learned potentials made this structure. NEP89 quenched the two films, and PET-MAD relaxed them, and then, with every mass set to 25 u, melted the middle of the stack at 5000 K, held it at 3200 K for 4.5 ps, cooled it to 1400 K in 9 ps and then to 100 K, and relaxed it. r²SCAN at 500 eV (PAW, Γ point, dipole correction) then relaxed it for up to 12 steps, towards 0.12 eV/Å. Atoms tagged 0 stayed where the potentials put them, and those tagged 2 moved as one body. The undoped stacks' and crystalline oxides' values were calculated beforehand in the DFT code, with the same PAW files. A threshold shift is the vacuum step of a blank, which is the same stack with a layer of HfO₂, less this stack's.", "check_against_measurements": "This method missed its check: for six elements, differences between mean shifts were 0.32 V off, where 0.25 was allowed and predicting no change gives 0.44. That supports a large change's direction, and not its size. The other quantities are unchecked. No measured shift was compared for Be. No measured shift was compared for Ge.", "limits": "There is no silicon channel, gate metal or fixed charge, and the layer was put at the interface by hand. The potentials have no explicit long-range electrostatics. PET-MAD's energies favour large dipoles more than r²SCAN's do, so it probably exaggerates differences between layers. The slab's free faces can set its gap. The melt's height is fixed by an assumed volume for each oxide, which the added thickness mostly repeats.", "note": "This is one small glass. Its step scatters from glass to glass by 0.6 to 1.2 V, depending on the layer, so only the mean of many is a prediction. A state's shares are as the DFT code divides it among the atoms, and another division would give other shares.", "zero_of_the_shifts": "The blank only adds HfO₂ to HfO₂, which should shift nothing, yet its vacuum step lies 0.26 ± 0.05 V from that of the stack with no layer, for an unknown cause. So the zero of these shifts is unsure by about that much, and those from the blank were mostly more negative than the measured ones.", "threshold_shift_of_all_cells_V": {"mean": 0.095, "standard_error": 0.079, "cells": 124, "mean_from_the_stack_with_no_layer": 0.355}, "r2SCAN": {"vacuum_step_hafnia_less_silica_eV": -1.888, "slab_gap_eV": 4.22, "highest_filled_state_shares": {"O": 0.94, "Si": 0.0, "Hf": 0.05, "Be": 0.01, "Ge": 0.0}, "lowest_empty_state_shares": {"O": 0.46, "Si": 0.0, "Hf": 0.54, "Be": 0.0, "Ge": 0.0}, "threshold_shift_V": 0.296, "largest_force_left_eV_per_angstrom": 0.107, "dopants": {"Be": {"effective_coordination_number": 3.23, "oxygen_bond_angstrom": 1.586, "share_of_its_oxygens_on_Si": 0.56, "share_of_its_oxygens_on_Hf": 0.75}, "Ge": {"effective_coordination_number": 3.91, "oxygen_bond_angstrom": 1.746, "share_of_its_oxygens_on_Si": 0.62, "share_of_its_oxygens_on_Hf": 0.5}}, "Si_O_Si_bridges": 41, "oxygens_on_one_Si": 14, "O_O_bonds": 0}, "structure_from_the_learned_potentials": {"cell_angstrom": [10.5, 10.5, 28.0], "elements": "O O O Si O Si O Si O O O Si Si O Si O Si O O Si O O O Si Si O O O Si Si O Si O Si O Si O Si O Si O O Si O Si O O O O Si O O O O O O O O O O Si O Si O Si O O O O O Si O O O O O Hf O Hf Hf Hf Hf O O O O Hf O O Hf O O Hf O O Hf O O Hf O O O Hf O O O O Hf O Hf Hf O O O Hf O Hf O Hf O Hf O O Hf O O O O O O O O O O Hf Hf O Hf O Hf O O Hf O O Be O Be Ge O Be O O O Ge Be O Be O O Be O", "tags": "000101100101110000010110110111000110101010011011010010101100001101010001111121112211212122222212221121112121221222111212111222212112112122122112111111111111111111", "positions_angstrom": [[5.747, 2.725, 7.787], [1.735, 3.892, 5.818], [0.318, 4.396, 7.965], [6.276, 2.968, 9.281], [6.294, 5.914, 7.647], [3.721, 4.545, 10.419], [2.352, 4.309, 9.582], [0.259, 4.372, 6.337], [9.318, 0.576, 5.556], [4.126, 6.079, 10.517], [5.131, 6.697, 5.551], [9.492, 9.923, 10.839], [0.887, 4.985, 9.38], [1.247, 0.922, 13.768], [8.843, 1.992, 6.217], [10.344, 5.91, 5.934], [7.461, 5.685, 8.749], [9.013, 8.357, 6.196], [1.593, 8.544, 7.92], [6.441, 0.013, 10.756], [6.5, 4.325, 5.596], [5.444, 9.299, 10.181], [0.082, 8.848, 10.211], [5.953, 2.95, 6.198], [1.364, 8.15, 9.467], [5.929, 6.373, 12.558], [3.918, 0.04, 8.783], [10.346, 4.726, 10.6], [9.744, 4.46, 12.092], [4.159, 8.972, 9.19], [9.634, 3.344, 5.727], [9.035, 6.769, 6.398], [1.346, 0.962, 8.589], [3.601, 3.527, 13.356], [6.046, 0.333, 12.342], [6.416, 5.857, 6.017], [7.885, 9.778, 10.594], [2.049, 9.017, 6.438], [6.528, 1.495, 9.993], [10.226, 0.905, 8.62], [7.212, 6.419, 10.182], [4.352, 7.884, 7.89], [3.193, 3.701, 6.546], [1.105, 6.576, 9.413], [7.41, 6.226, 11.797], [0.735, 9.336, 5.58], [2.843, 8.532, 10.087], [3.299, 3.965, 11.882], [9.304, 1.963, 7.786], [5.317, 0.802, 13.74], [8.743, 6.346, 7.971], [9.842, 10.011, 7.893], [10.303, 5.271, 13.363], [4.4, 3.028, 5.633], [9.677, 9.827, 12.446], [3.531, 5.275, 7.027], [5.023, 3.661, 10.026], [2.109, 3.423, 14.121], [7.236, 1.981, 5.881], [2.794, 10.474, 6.545], [9.833, 9.723, 6.293], [7.792, 6.409, 5.443], [2.207, 7.381, 13.841], [4.321, 10.14, 14.304], [3.943, 6.858, 6.653], [9.836, 0.866, 10.18], [7.516, 4.09, 9.066], [8.124, 4.765, 12.031], [2.828, 7.73, 5.84], [3.059, 2.506, 7.668], [2.815, 0.906, 7.898], [9.845, 2.733, 15.056], [4.249, 9.211, 16.827], [10.062, 2.161, 18.038], [9.356, 8.298, 14.832], [10.128, 5.632, 16.149], [0.678, 5.388, 22.127], [1.113, 0.085, 16.68], [9.616, 3.775, 16.732], [0.827, 9.417, 18.394], [2.429, 8.052, 21.022], [7.677, 5.389, 22.127], [2.397, 0.205, 18.82], [8.466, 7.346, 12.324], [7.678, 6.641, 20.543], [5.002, 7.296, 15.247], [9.427, 8.052, 21.025], [5.736, 8.657, 18.925], [7.675, 3.917, 20.739], [5.924, 2.801, 21.029], [0.676, 9.167, 20.739], [9.426, 4.241, 22.554], [7.678, 0.136, 22.133], [7.675, 1.39, 20.551], [5.566, 6.079, 18.226], [0.677, 0.135, 22.133], [5.932, 9.489, 22.554], [2.427, 4.239, 22.556], [1.676, 1.903, 17.726], [0.572, 7.957, 16.964], [7.68, 9.17, 20.736], [5.973, 3.617, 18.93], [7.488, 5.308, 18.648], [7.585, 4.084, 16.998], [5.922, 1.433, 22.505], [7.15, 9.278, 16.334], [2.425, 6.681, 22.494], [0.641, 6.428, 18.305], [5.927, 6.684, 22.497], [4.176, 5.388, 22.125], [6.079, 2.62, 17.046], [4.174, 3.915, 20.737], [9.425, 9.487, 22.557], [9.429, 1.431, 22.505], [2.383, 0.176, 15.155], [9.391, 10.049, 17.846], [2.755, 4.594, 15.904], [2.424, 1.429, 22.508], [9.008, 8.347, 16.778], [5.924, 4.243, 22.551], [4.329, 10.128, 18.649], [7.726, 6.91, 17.359], [1.227, 3.636, 16.71], [2.425, 2.798, 21.032], [0.677, 6.64, 20.542], [4.177, 6.641, 20.541], [2.43, 9.486, 22.552], [9.535, 5.028, 18.598], [9.429, 6.682, 22.499], [2.134, 7.963, 18.976], [2.573, 5.648, 17.697], [0.677, 1.388, 20.55], [2.695, 3.128, 18.959], [4.444, 3.959, 16.859], [9.425, 2.8, 21.031], [4.112, 4.753, 18.73], [4.174, 1.389, 20.55], [5.93, 8.052, 21.023], [9.739, 7.857, 18.939], [4.179, 0.136, 22.132], [4.182, 9.168, 20.738], [7.755, 1.391, 16.942], [5.855, 7.813, 17.085], [0.677, 3.915, 20.74], [4.394, 2.127, 13.437], [0.229, 5.73, 14.735], [3.583, 6.993, 13.045], [4.848, 6.325, 13.981], [9.722, 8.236, 13.164], [10.19, 2.893, 12.339], [9.031, 1.019, 17.701], [6.249, 1.204, 15.036], [5.316, 1.14, 18.014], [1.812, 6.109, 14.817], [0.508, 2.486, 13.808], [4.522, 6.669, 11.816], [3.007, 1.732, 16.207], [7.093, 0.298, 16.035], [2.57, 8.591, 14.859], [4.255, 4.722, 14.275], [4.164, 8.705, 15.232], [0.921, 7.749, 12.933]]}, "structure_after_r2SCAN": {"cell_angstrom": [10.5, 10.5, 28.0], "elements": "O O O Si O Si O Si O O O Si Si O Si O Si O O Si O O O Si Si O O O Si Si O Si O Si O Si O Si O Si O O Si O Si O O O O Si O O O O O O O O O O Si O Si O Si O O O O O Si O O O O O Hf O Hf Hf Hf Hf O O O O Hf O O Hf O O Hf O O Hf O O Hf O O O Hf O O O O Hf O Hf Hf O O O Hf O Hf O Hf O Hf O O Hf O O O O O O O O O O Hf Hf O Hf O Hf O O Hf O O Be O Be Ge O Be O O O Ge Be O Be O O Be O", "tags": "000101100101110000010110110111000110101010011011010010101100001101010001111121112211212122222212221121112121221222111212111222212112112122122112111111111111111111", "positions_angstrom": [[5.747, 2.725, 7.787], [1.735, 3.892, 5.818], [0.318, 4.396, 7.965], [6.36, 2.895, 9.255], [6.294, 5.914, 7.647], [3.807, 4.398, 10.344], [2.428, 4.222, 9.516], [0.259, 4.372, 6.337], [9.318, 0.576, 5.556], [4.303, 5.906, 10.398], [5.131, 6.697, 5.551], [9.595, 9.815, 10.808], [0.984, 4.942, 9.348], [1.51, 0.677, 13.517], [8.843, 1.992, 6.217], [10.344, 5.91, 5.934], [7.461, 5.685, 8.749], [9.013, 8.357, 6.196], [1.593, 8.544, 7.92], [6.605, -0.081, 10.625], [6.5, 4.325, 5.596], [5.551, 9.271, 10.055], [0.176, 8.748, 10.19], [5.953, 2.95, 6.198], [1.466, 8.092, 9.453], [6.128, 6.166, 12.482], [3.918, 0.04, 8.783], [10.482, 4.717, 10.593], [9.922, 4.335, 12.066], [4.207, 8.976, 9.157], [9.634, 3.344, 5.727], [9.035, 6.769, 6.398], [1.346, 0.962, 8.589], [3.811, 3.299, 13.203], [6.298, 0.194, 12.219], [6.416, 5.857, 6.017], [8.014, 9.63, 10.481], [2.049, 9.017, 6.438], [6.708, 1.404, 9.879], [10.226, 0.905, 8.62], [7.291, 6.386, 10.186], [4.352, 7.884, 7.89], [3.193, 3.701, 6.546], [1.261, 6.518, 9.366], [7.604, 6.061, 11.751], [0.735, 9.336, 5.58], [2.931, 8.496, 10.082], [3.362, 3.806, 11.79], [9.304, 1.963, 7.786], [5.56, 0.598, 13.61], [8.743, 6.346, 7.971], [9.842, 10.011, 7.893], [10.435, 5.126, 13.36], [4.4, 3.028, 5.633], [9.792, 9.64, 12.415], [3.531, 5.275, 7.027], [5.085, 3.449, 10.057], [2.347, 3.162, 14.004], [7.236, 1.981, 5.881], [2.794, 10.474, 6.545], [9.833, 9.723, 6.293], [7.792, 6.409, 5.443], [2.451, 7.135, 13.684], [4.594, 9.898, 14.131], [3.943, 6.858, 6.653], [9.896, 0.792, 10.197], [7.516, 4.09, 9.066], [8.29, 4.592, 11.976], [2.828, 7.73, 5.84], [3.059, 2.506, 7.668], [2.815, 0.906, 7.898], [10.139, 2.415, 14.903], [4.62, 8.892, 16.646], [10.403, 1.799, 17.908], [9.739, 7.882, 14.705], [10.548, 5.302, 16.137], [1.068, 4.929, 21.89], [1.414, -0.23, 16.463], [9.96, 3.384, 16.618], [1.219, 9.045, 18.198], [2.819, 7.594, 20.786], [8.066, 4.93, 21.89], [2.796, -0.178, 18.57], [8.683, 7.17, 12.219], [8.068, 6.182, 20.307], [5.27, 7.019, 15.067], [9.817, 7.593, 20.789], [6.137, 8.293, 18.706], [8.065, 3.458, 20.503], [6.314, 2.342, 20.793], [1.066, 8.708, 20.503], [9.815, 3.782, 22.318], [8.068, -0.323, 21.896], [8.065, 0.931, 20.315], [5.907, 5.72, 17.977], [1.067, -0.324, 21.897], [6.321, 9.03, 22.318], [2.817, 3.78, 22.32], [2.042, 1.537, 17.507], [0.922, 7.646, 16.766], [8.07, 8.711, 20.499], [6.344, 3.26, 18.706], [7.837, 4.947, 18.41], [7.934, 3.744, 16.752], [6.312, 0.974, 22.269], [7.512, 8.962, 16.122], [2.815, 6.222, 22.258], [0.975, 6.036, 18.048], [6.317, 6.225, 22.26], [4.566, 4.93, 21.889], [6.434, 2.28, 16.799], [4.563, 3.456, 20.5], [9.815, 9.028, 22.321], [9.818, 0.972, 22.269], [2.634, -0.107, 14.904], [9.756, 9.697, 17.753], [3.062, 4.306, 15.749], [2.814, 0.97, 22.271], [9.339, 8.026, 16.639], [6.314, 3.784, 22.315], [4.736, 9.784, 18.461], [8.068, 6.561, 17.14], [1.568, 3.282, 16.567], [2.815, 2.339, 20.795], [1.066, 6.181, 20.305], [4.567, 6.182, 20.305], [2.819, 9.028, 22.316], [9.856, 4.614, 18.448], [9.819, 6.223, 22.262], [2.502, 7.562, 18.749], [2.94, 5.28, 17.531], [1.066, 0.93, 20.313], [3.088, 2.722, 18.742], [4.777, 3.598, 16.629], [9.815, 2.342, 20.794], [4.496, 4.362, 18.527], [4.564, 0.931, 20.313], [6.32, 7.594, 20.786], [10.09, 7.433, 18.715], [4.569, -0.323, 21.896], [4.571, 8.71, 20.502], [8.149, 1.054, 16.734], [6.202, 7.466, 16.865], [1.067, 3.456, 20.503], [4.634, 1.916, 13.277], [0.498, 5.55, 14.686], [3.813, 6.759, 12.888], [5.086, 6.072, 13.816], [9.988, 8.002, 13.022], [10.433, 2.78, 12.22], [9.382, 0.654, 17.549], [6.521, 0.948, 14.902], [5.716, 0.789, 17.799], [2.082, 5.859, 14.656], [0.776, 2.24, 13.628], [4.753, 6.469, 11.686], [3.331, 1.396, 15.973], [7.426, -0.016, 15.858], [2.857, 8.327, 14.705], [4.502, 4.48, 14.102], [4.451, 8.431, 15.092], [1.194, 7.559, 12.747]]}, "run_times": ["melt and quench of 2 cells with the learned potential PET-MAD, 64 runs (162 atoms): 2,275 to 5,627 s each on 4 vCPUs (AMD EPYC, Intel Xeon).", "r²SCAN relaxation, 128 runs (162 atoms): 109 to 960 s each on 16 vCPUs (AMD EPYC, Intel Xeon).", "HSE06 single point, 4 runs (162 atoms): 334 to 816 s each on 16 vCPUs (AMD EPYC, Intel Xeon)."]}